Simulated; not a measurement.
{"formula": "Ba2PaBr8", "space_group": "C2/m", "property": "magnetic ground state among collinear orders", "method": {"name": "r²SCAN+rVV10", "program": "dft", "known_error": "On compounds of Ce, Yb and the actinides in our tests, it told rightly whether a magnet has a net moment or is an antiferromagnet in 29 of 41, and gave moments to 30 of 43 that have no magnetic order. Its competing phases and elements may have used any of our builds. Put on one zero, their energies agreed within 0.13 meV per atom in nine of ten, but about one magnetic run in fifty ended in another state."}, "notes": ["The moments are spins alone, and a site's is that within a sphere whose radius is about 0.4 of its atom's shortest bond.", "The values with spin–orbit coupling rest on a further run, with no atom moved and the spins started along c. All the others leave it out.", "Few compounds of Pa have been made, so a missing competing phase is likelier than usual.", "A partly filled 5f shell has several states in r²SCAN, and a calculation can end in one that is up to 0.1 eV per atom above the lowest, with another gap and another ranking of the magnetic orders.", "The moments on protactinium are the spins alone, without the orbital moment, which opposes the spin and is usually as large or larger. The real moments on protactinium, and their order, may be quite different, or they may vanish.", "r²SCAN puts the filled 5f levels of protactinium too high and the empty ones too low, so the real gap may be much wider than r²SCAN's, as it was by 1.5 to 2 eV in our tests of three dioxides.", "With spin–orbit coupling a gap in r²SCAN+rVV10 is usually too narrow, so it needn't be nearer the real one than the gap without."], "caution": "Some of these results are doubtful; see the notes after them.", "values": {"magnetic_order": "ferromagnetic", "kind_of_order_is_decided_in_this_method": false, "net_moment_μB_per_formula_unit": 1.0, "magnetisation_T": 0.027, "site_moments_μB": {"Pa": 0.97}, "with_spin_orbit": {"sizes_of_spin_moments_μB": {"Pa": 0.9}, "net_spin_moment_μB_per_formula_unit": 0.94}, "without_it_on_the_same_k_points": {"sizes_of_spin_moments_μB": {"Pa": 0.97}, "net_spin_moment_μB_per_formula_unit": 1.0}, "list_of_orders": [{"order": "spins opposed in all of the Pa–Pa pairs at 6.89 Å, all at 7.97 Å and half at 8.75 Å", "energy_meV_per_magnetic_atom": -0.3}, {"order": "spins opposed in all of the Pa–Pa pairs at 6.89 Å, none at 7.97 Å and half at 8.75 Å", "energy_meV_per_magnetic_atom": -0.2}, {"order": "spins opposed in none of the Pa–Pa pairs at 6.89 Å, all at 7.97 Å and none at 8.75 Å", "energy_meV_per_magnetic_atom": -0.1}, {"order": "spins opposed in none of the Pa–Pa pairs at 6.89 Å, all at 7.97 Å and all at 8.75 Å", "energy_meV_per_magnetic_atom": -0.1}, {"order": "parallel spins", "energy_meV_per_magnetic_atom": 0}]}, "structure": {"cell": {"a": 16.085, "b": 6.886, "c": 7.965, "beta": 94.83}, "sites": [["Ba", "4i", 0.1415, 0, 0.5569], ["Pa", "2a", 0, 0, 0], ["Br", "4i", 0.1719, 0, 0.968], ["Br", "4i", 0.3144, 0, 0.414], ["Br", "8j", 0.0193, 0.2576, 0.272]], "relaxed_in": "r²SCAN+rVV10", "starting_structure": "a calculated one from the Alexandria database"}, "ground_state": {"method": "r²SCAN+rVV10", "program": "dft", "energy_above_hull_meV_per_atom": 107}, "notes_on_the_results": {"notes": ["By their coarse meshes of k-points, the list's energies can be several meV off.", "The lowest orders that were compared lie within 1 meV per magnetic atom of each other, so in this method the crystal would order only below about 10 K, if at all, unless other pairs of spins couple more strongly.", "The magnetic order is undecided, since the lowest states are too close to rank with confidence. One of them has opposed spins and no net moment, and the values are for another.", "No state is clearly lower than this one, of those found from seven collinear starts. The list's distances and energies, per Pa, are from rougher runs with fewer k-points, on the structure relaxed from parallel spins. With the full k-points, and relaxed only where that promised a gain, the best other state lies 0.3 meV per Pa lower. That is so slight that parallel spins are shown by convention. The gap depends on the order: in r²SCAN+rVV10 and on the same k-points, another state, with opposed spins and no net moment, has a gap that is 0.09 eV wider. The list leaves out further states, from 0.0 up."]}}